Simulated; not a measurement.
{"formula": "MgCoRhGe", "space_group": "F-43m", "property": "plasma frequency and Fermi velocity", "method": {"name": "r²SCAN", "program": "The DFT code and BoltzTraP2 26.3.1", "known_error": "In our tests on 28 metals, its plasma frequencies missed the measured ones by 13% in the median and were mostly too high, most of all in the magnets Fe and FeSn, at 1.7 and 2.6 times the measured."}, "notes": ["BoltzTraP2 interpolated the bands from 4641 irreducible k-points. The sums over the Fermi surface are at 300 K, without spin–orbit coupling, averaged over magnetic domains. The plasma frequency is Drude's, unscreened. All electrons are taken to have one mean free path λ, which isn't calculated. Correlations that make electrons heavier are left out.", "These are the figures of the magnetic order that is given, and can change much with that order.", "The remaining notes are on the crystal's structure and ground state.", "r²SCAN puts the magnetic metals Cr, Fe and Co too low in energy beside many of their compounds, so one that has been made can seem unstable, most of all where that element is among its competing phases.", "r²SCAN can give a metal moments that are too large, or that the real one lacks, and can choose the wrong order."], "caution": "The crystal's structure or ground state is in some doubt; see the notes after the results.", "structure": {"cell": {"a": 5.966}, "sites": [["Mg", "4a", 0, 0, 0], ["Co", "4c", 0.25, 0.25, 0.25], ["Rh", "4d", 0.75, 0.75, 0.75], ["Ge", "4b", 0.5, 0.5, 0.5]], "relaxed_in": "r²SCAN", "starting_structure": "a calculated one from the Open Quantum Materials Database"}, "values": {"plasma_frequency_eV": 3.33, "rms_fermi_velocity_1e5_m_per_s": 4.93, "resistivity_times_mean_free_path_1e-16_ohm_m2": 23.5}, "ground_state": {"method": "r²SCAN", "program": "dft", "energy_above_hull_meV_per_atom": 126, "magnetic_order": "antiferromagnetic"}, "notes_on_the_results": {"notes": ["On their own k-mesh, these sums have 0.23 states per eV and atom at the Fermi level.", "The remaining notes are on the crystal's structure and ground state.", "In its magnetic order, a distortion strains the crystal by up to 1.4%, which is averaged out in the structure that is given."]}, "run_times": {"this_property": ["r²SCAN single point with band energies, 24 runs (16 atoms, 1,024 k-points, spin-polarised): from 63 s (bands at 46 k-points) to 2.9 min (bands at 464 k-points) on 16 vCPUs (AMD EPYC), summing to 52 min.", "BoltzTraP2, band interpolation and Boltzmann transport, 5 runs (16 atoms): from 6 s (16 bands, 46 irreducible k-points) to 36 s (16 bands, 1,590 irreducible k-points) on 4 vCPUs (AMD EPYC), summing to 75 s.", "BoltzTraP2, band interpolation and Boltzmann transport (16 atoms, 16 bands, 4,641 irreducible k-points): 1.7 min on 32 vCPUs (Intel Xeon).", "Together these used 15 vCPU-hours."]}}